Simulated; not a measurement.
{"formula": "Cs2GeP2", "space_group": "Ibam", "property": "band gap under pressure", "method": {"name": "r²SCAN+rVV10, from cells of slightly less and more volume with the shape and atoms relaxed, at 0 K", "program": "dft", "known_error": "In our tests of r²SCAN on nine mostly stiff crystals without moments, the gap's dE/d ln V was on average 1.0 eV from the measured one and its dE/dP 7 meV per GPa, though a soft crystal's error per GPa can be many times that."}, "notes": ["The remaining notes are on the crystal's structure and ground state.", "The gap in r²SCAN+rVV10 is typically 20 to 30% too narrow, by our tests."], "caution": "Some of these results are doubtful; see the notes after them.", "values": {"gap_slope_with_pressure_meV_per_GPa": -24.4, "gap_slope_with_log_volume_eV": 0.52, "least_direct_gap_slope_with_log_volume_eV": 0.31, "hydrostatic_bulk_modulus_GPa": 21.5}, "structure": {"cell": {"a": 7.416, "b": 14.221, "c": 6.367}, "sites": [["Cs", "8j", 0.1633, 0.3519, 0], ["Ge", "4a", 0, 0, 0.25], ["P", "8j", 0.1587, 0.0903, 0]], "relaxed_in": "r²SCAN+rVV10", "starting_structure": "a calculated one from the Alexandria database"}, "ground_state": {"method": "r²SCAN+rVV10", "program": "dft", "energy_above_hull_meV_per_atom": 0, "band_gap_eV": 1.39, "magnetic_order": "none"}, "notes_on_the_results": {"notes": ["With 2% less and more volume (steps of 0.02 in ln V), and the shape and atoms relaxed, the pressure changes by +0.46 and −0.40 GPa, which is a bulk modulus of 21.5 GPa. Each 1% of volume changes a by 0.47%, b by 0.36% and c by 0.17%.", "The r²SCAN+rVV10 gap changes by −10 meV when squeezed and by +11 meV when stretched, so dE/d ln V is 0.52 eV and dE/dP is −24.4 meV per GPa.", "The least direct gap changes by −7 meV when squeezed and by +6 meV when stretched, so its dE/d ln V is 0.31 eV and its dE/dP is −14.6 meV per GPa.", "Its elastic constants didn't settle whether the structure is mechanically stable, and these results are for it with its symmetry kept.", "A slope of under 1 eV in the volume is within the method's error, so even its sign is unsure."]}, "run_times": {"this_property": ["r²SCAN+rVV10 relaxation in a fixed cell, 6 runs (10 atoms, 120 k-points): from 3 s (1 step) to 12 s (4 steps) on 16 vCPUs, summing to 51 s.", "r²SCAN+rVV10 single point with band energies, 3 runs (10 atoms, 32 k-points): from 16 s (bands at 28 k-points) to 18 s (bands at 40 k-points) on 4 vCPUs (Intel Xeon), summing to 50 s.", "Together these used 17 vCPU-minutes."]}}